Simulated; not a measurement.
{"formula": "Ga2AsP", "space_group": "R3m", "property": "point defect", "of": {"defect": "C on As's site"}, "method": {"name": "r²SCAN supercell at one k-point, searched from several starting structures in PBEsol, corrected for its size, and set against HSE06's band edges", "program": "VASP 6.6.1, with our DFT code for the band edges and the permittivity, and pydefect 0.10.1 for the correction", "known_error": "Twenty-four acceptors' levels were 0.26 eV from measured ones on average, and mostly too deep; formation energies were 0.5 eV off for Schottky and Frenkel pairs, nearly all in halides, and a like calculation of neutral oxygen vacancies was 0.8 eV off."}, "notes": ["Charges from +1 to −1 were calculated, in a supercell of 48 atoms whose images lie 10.4 Å apart. There, at one mean-value k-point, away from Γ, VASP relaxed seven defect structures with PBEsol, and then, with r²SCAN, the best at each charge that the defect held. A relaxation stops, often at its first step in the second functional, once it is predicted to gain under 4 meV more in the first or 8 meV in the second, and that gain is counted. One that runs out of steps may have up to 50 meV left. The size correction (after Kumagai and Oba) uses a static permittivity of 12.3 to 12.4 by axis.", "Only the nearest neighbours are listed, so longer bonds may be left out.", "The remaining notes are on the crystal's structure and ground state.", "The gap in r²SCAN is typically 20 to 30% too narrow, by our tests."], "caution": "Some of these results are doubtful; see the notes after them.", "structure": {"cell": {"a": 3.93, "c": 19.261}, "sites": [["Ga", "3a", 0, 0, 0], ["Ga", "3a", 0, 0, 0.4952], ["As", "3a", 0, 0, 0.6224], ["P", "3a", 0, 0, 0.1226]], "relaxed_in": "r²SCAN", "starting_structure": "a calculated one from the Materials Project"}, "values": {"host_band_gap_eV": 1.85, "stable_charges": [0, -1], "transition_levels": [{"charges": "0/-1", "above_valence_band_eV": 0.04, "below_conduction_band_eV": 1.81, "kind": "shallow acceptor"}], "formation_energy_with_fermi_level_at_valence_band_top_eV": {"0": 2.03, "-1": 2.07}, "formation_energy_with_fermi_level_in_mid_gap_eV": 1.14, "growth_for_these_energies": {"favours_the_defect": "most", "chemical_potentials_from_elements_at_0_K_eV": {"C": 0.0, "As": -0.91}, "in_equilibrium_with": ["the phases into which the crystal would decompose, in its place", "elemental C", "elemental Ga", "solid GaP from the Materials Project"]}}, "ground_state": {"method": "r²SCAN", "program": "our DFT code", "energy_above_hull_meV_per_atom": 10, "magnetic_order": "none"}, "notes_on_the_results": {"notes": ["Aligned by the mean electrostatic potential, HSE06's valence-band top lies 0.20 eV below r²SCAN's, and its conduction-band bottom 0.21 eV above r²SCAN's, whose gap is 1.45 eV with the supercell's settings. Unless it is said below, a deep level stays put while those edges move, so its depth changes by that edge's shift.", "The level (0/−1) is shallow: no deeper state of its hole was found by a search that began in PBEsol, and a hydrogen-like model with a calculated band mass of 0.45 free-electron masses binds it by roughly 0.04 eV.", "At a charge of −1, it has 4 Ga at 2.04 Å, where As had 4 Ga at 2.42 to 2.45 Å.", "These energies put the crystal 10 meV per atom above its competing phases of other formulas, which is within the functional's error, so it is taken as level with them, which narrows the chemical potentials' range or fixes them.", "With the Fermi level at the valence-band top, the formation energy is 3.71 eV at a charge of +1. By these runs that charge is never stable, and in a larger cell the defect may not keep it.", "The remaining notes are on the crystal's structure and ground state.", "Another structure of this formula, one from Alexandria in space group I-42d, lies 6 meV per atom below the crystal."]}, "run_times": {"this_property": ["Our DFT code, r²SCAN single point (4 atoms, 108 k-points): 2 s on 4 vCPUs (AMD EPYC 9R45).", "Our DFT code, HSE06 single point with band energies (4 atoms, 196 k-points, bands at 1 k-point): 16 s on 16 vCPUs (AMD EPYC).", "Our DFT code, r²SCAN single point with band energies (4 atoms, 256 k-points, bands at 4 k-points): 5 s on 4 vCPUs (Intel Xeon 6975P-C).", "Our DFT code, r²SCAN DFPT Γ-point phonons, permittivity and Born charges with their ground state (4 atoms, 256 k-points, 864-point k-mesh for the density and further k-points of its own for the field's response): 1.8 min on 4 vCPUs (AMD EPYC).", "pydefect, finite-size charge corrections, 6 runs: 2 to 3 s each on 4 vCPUs, summing to 17 s.", "Its runs, timed or not, include those on the perfect crystal, and any on an element, but not those behind its hull of competing phases."]}}